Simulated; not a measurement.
{"subject": "A step of wet etching: the Si–O bond of Si(CH₃)₂(OH)–OSi(OH)₃, attacked in water by water, helped by H₃PO₄, with 3 further water molecules", "context": "The cluster is a free molecule that stands for one site of a low-k organosilicate, with no lattice to hold it. The etchant is met in hot phosphoric acid. Clusters and etchants are crossed systematically, so this needn't be a workable etch, and one step's rate isn't a film's etch rate.", "cluster_smiles": "C[Si:1](C)(O)[O:2][Si](O)(O)O", "etchant_smiles": "[OH2:3].OP(O)(O)=O", "numbered_atoms": "1 is the centre, 2 leaves it, and 3 or an atom like it attacks. Protons on N, O, S and halogens are free to move, so the names are of the starting forms.", "total_charge": 0, "method": {"search": "A learned potential (OrbMol-v2), with a correction for the solvent that we fitted to DFT, searched at random for the complexes, intermediates and saddles, with protons passing directly or by way of the other molecules. It kept only paths on which the named etchant breaks the named bond, though a water may bind the centre too, and which leave the cluster's other bonds whole. So an attack by another of the molecules, on another bond or on a capping group may be faster. Most of that search ran on a quicker network that we taught to copy the potential, which then refined the lowest. All structures are closed shells, so no path by way of radicals, or of the solid's own electrons and holes, was searched.", "structures_and_vibrations": "B3LYP-D4 in PySCF, in a C-PCM continuum of water with SMD's radii (but at least 2 Å for metals), then converged the lowest candidates, followed each saddle downhill to both its ends by relaxations in short steps, and gave the vibrations, by differences of its forces. Its basis is def2-SVP on H to F, and def2-TZVP on heavier atoms without the main groups' f functions, with diffuse functions on N, chalcogens and halogens. Every structure, vibration and energy here is from DFT or beyond. ", "energies": "Final energies are single points by PySCF, in the def2-TZVPD basis with density fitting, in SMD's continuum of water at 25 °C, with SMD18's radii for Br and I and at least 2 Å for each metal. Elements past Kr have def2's scalar-relativistic core potentials, and there is no other relativity, no spin–orbit coupling and no counterpoise correction. The second continuum is C-PCM, with 1.2 times the van der Waals radii (1.32 Å for H, and at least 2.4 Å for metals) and no surface tensions. The values in a vacuum are on the same structures. There most ions with two or more negative charges don't bind their last electrons, which only the basis holds in. CCSD(T) is a composite estimate of its basis limit in a vacuum, with ωB97M-V's solvation energy added: Hartree–Fock in quadruple zeta, MP2's correlation extrapolated from triple and quadruple zeta (both by PySCF), and Psi4's DLPNO-CCSD(T) less its local MP2 in triple zeta, with its normal cut-offs, but for a tight one on pairs and looser ones on triples. The bases are jun-cc-pV(n+d)Z for H, B to F and Al to Cl, cc-pwCVnZ for the d block, and aug-cc-pwCVnZ less its highest diffuse shell for the heavier p block, with core potentials from Cu on. The d block's outer cores and the heavier p block's d shells are correlated, and other cores are frozen. On 14 small reactions of ours, the local approximation was 0.014 eV (0.6% of their mean size) from canonical CCSD(T) on average, and at most 0.04 eV (3%), and bound every complex a little too weakly.", "charges_and_bond_orders": "Charges, Wiberg's bond orders (both in intrinsic atomic orbitals) and frontier levels are ωB97M-V's in SMD. Atoms are numbered by their lines in that point's own structure, and angles are in degrees.", "free_energies": "A free energy adds to each method's energy the zero-point and thermal terms of a rigid rotor and harmonic oscillator, with Grimme's free-rotor entropy for soft modes, at 1 mol/L. Each state is the lowest arrangement that was found for it, with no symmetry number or entropy of conformers, so values are for one bond. Changes of conformer and of hydrogen bonds, the moves of protons away from an intermediate's centre or within the reactants' and products' complexes, and a metal's uptake of water are all taken to be fast.", "barriers_and_rates": "The barrier is the largest rise in free energy along the path, from the separate reactants, their complex, or any intermediate that is reached before that rise's top. B3LYP-D4, with estimated thermal terms, judges which minima off the path are so reached. But where such a minimum seemed deep enough to raise the barrier, and its way in lay within about 30 kJ/mol of that top, ωB97M-V at 25 °C settles it for all methods. Every method's barrier is along the path that is lowest by ωB97M-V, which needn't be its own lowest. Rates are Eyring's, with no tunnelling or recrossing. The continuum is that of pure water at 25 °C at every temperature, which is a rough stand-in for a hot or concentrated bath, and its own entropy is counted in the energy. Bringing molecules together costs a gas's entropy here, so a barrier from the separate reactants probably grows too fast with temperature, by roughly 15 kJ/mol in 100 K, and these rates give no reliable activation energy."}, "known_errors": "These calculations missed their check against measurements, in every method. On 31 measured rates of molecules in water, ωB97M-V's barriers are 13 kJ/mol (17%) off on average, which is over a hundredfold in rate. It orders 49 of 53 clearly different pairs of molecules' rates rightly, but its differences are about as far off as the measured ones are large. Against 19 etch rates of Si, Ge and their compounds, each taken as one site's barrier, it's 27 kJ/mol (30%) off, and orders only 16 of 21 clear pairs rightly, so it doesn't predict selectivities. Its 22 activation energies are 30 kJ/mol (51%) too low on average. No molecule tested an oxidation, fluoride's attack on Si, or any bond of Si or Ge but Si–O, and nothing tested HfO₂, ZrO₂, a low-k film or any III–V compound but AlN. For Si–O bonds, ωB97M-V's barriers are 13 kJ/mol (19%) too high on average for four methylsiloxanes with H₃O⁺ and OH⁻, but 30 (30%) too low against six etch rates of silica. Water's own path also runs in such a bath, so a barrier above water's doesn't mean that this etchant slows the step. In our own tests, three new searches in place of the one, with an earlier and less thorough way of following them up, moved 102 barriers by 4 kJ/mol (6%) on average, 13 of them by over 10, and by at most 26. Converging and vibrating the structures again in a triple-zeta basis on every atom moved 21 smaller cases' barriers by 1.2 kJ/mol (1.4%) on average, and by at most 4. The forces leave out the grid's response. Adding it, on a finer grid, moved 34 structures' free energies by 0.3 kJ/mol on average (0.4% of a typical barrier), and by at most 3.", "separate_reactants": {"about": "The zero of every level is the cluster alone at 1 mol/L, and the etchant together with its waters at 1 mol/L, each in the continuum.", "cluster": {"centre": "Si2", "centre's_charge": 1.74, "centre's_neighbours": [{"atoms": "Si2–O5", "group": "O(Si), which leaves", "length_ang": 1.662, "bond_order": 0.69, "charge": -1.02, "hydrogen_bonds_accepted": 0}, {"atoms": "Si2–C1", "group": "CH₃", "length_ang": 1.854, "bond_order": 0.81, "charge": -0.94, "angle_from_the_leaving_atom": 108}, {"atoms": "Si2–C3", "group": "CH₃", "length_ang": 1.847, "bond_order": 0.83, "charge": -0.92, "angle_from_the_leaving_atom": 108}, {"atoms": "Si2–O4", "group": "OH", "length_ang": 1.663, "bond_order": 0.75, "charge": -0.91, "hydrogen_bonds_accepted": 0, "angle_from_the_leaving_atom": 109}], "highest_filled_eV": -10.476, "lowest_empty_eV": 0.601}, "etchant_with_its_waters": {"molecules": "H₃PO₄ + 4 H₂O", "highest_filled_eV": -11.133}}, "mechanism": "associative: the centre takes a new group, and the bond breaks afterwards", "lowest_path_found": [{"point": "the reactants' complex", "molecules": "Si₂C₂H₁₀O₅ + H₃PO₄ + 4 H₂O", "free_energy_at_25_C_kJ_per_mol": {"ωB97M-V": 14.8, "PBE0-D3(BJ)": 4.0, "r²SCAN-D4": 4.2, "LC-ωPBE-D3(BJ)": 15.2, "ωB97M-V in C-PCM": 14.0}, "energy_without_thermal_terms_by_ωB97M-V_kJ_per_mol": -62.6, "centre": "Si2", "centre's_charge": 1.73, "centre's_neighbours": [{"atoms": "Si2–O5", "group": "O(Si), which leaves", "length_ang": 1.66, "bond_order": 0.69, "charge": -1.01, "hydrogen_bonds_accepted": 0}, {"atoms": "Si2–C1", "group": "CH₃", "length_ang": 1.851, "bond_order": 0.82, "charge": -0.93, "angle_from_the_leaving_atom": 108}, {"atoms": "Si2–C3", "group": "CH₃", "length_ang": 1.848, "bond_order": 0.83, "charge": -0.92, "angle_from_the_leaving_atom": 108}, {"atoms": "Si2–O4", "group": "OH", "length_ang": 1.665, "bond_order": 0.74, "charge": -0.89, "hydrogen_bonds_accepted": 1, "angle_from_the_leaving_atom": 108}]}, {"point": "saddle 1", "what": "Between the two ends of its descents, Si2–O17 forms and H32 moves from O11 to O5.", "unstable_mode_per_cm": "124i", "that_mode_mostly_changes": ["Si2–O17", "O11–H32"], "free_energy_at_25_C_kJ_per_mol": {"ωB97M-V": 98.6, "PBE0-D3(BJ)": 94.8, "r²SCAN-D4": 92.5, "LC-ωPBE-D3(BJ)": 99.1, "ωB97M-V in C-PCM": 97.1}, "energy_without_thermal_terms_by_ωB97M-V_kJ_per_mol": 26.6, "note": "By ωB97M-V, with the thermal terms, it lies under a neighbouring minimum, and so is no barrier from that side.", "centre": "Si2", "centre's_charge": 1.65, "centre's_neighbours": [{"atoms": "Si2–O5", "group": "OH(Si), which leaves", "length_ang": 1.897, "bond_order": 0.41, "charge": -0.87, "hydrogen_bonds_accepted": 0}, {"atoms": "Si2–C1", "group": "CH₃", "length_ang": 1.853, "bond_order": 0.86, "charge": -0.9, "angle_from_the_leaving_atom": 95}, {"atoms": "Si2–C3", "group": "CH₃", "length_ang": 1.86, "bond_order": 0.85, "charge": -0.9, "angle_from_the_leaving_atom": 92}, {"atoms": "Si2–O4", "group": "OH", "length_ang": 1.66, "bond_order": 0.75, "charge": -0.88, "hydrogen_bonds_accepted": 1, "angle_from_the_leaving_atom": 93}, {"atoms": "Si2–O17", "group": "OH₂", "length_ang": 2.178, "bond_order": 0.26, "charge": -0.73, "hydrogen_bonds_accepted": 0, "angle_from_the_leaving_atom": 177}], "other_changing_bonds": [{"atoms": "O5–H32", "length_ang": 1.083, "bond_order": 0.54}, {"atoms": "O11–H32", "length_ang": 1.375, "bond_order": 0.27}]}, {"point": "intermediate 1", "what": "an adduct", "molecules": "Si₂C₂H₁₃O₆⁺ + H₂PO₄⁻ + 3 H₂O", "free_energy_at_25_C_kJ_per_mol": {"ωB97M-V": 100.3, "PBE0-D3(BJ)": 96.5, "r²SCAN-D4": 94.9, "LC-ωPBE-D3(BJ)": 100.7, "ωB97M-V in C-PCM": 101.2}, "energy_without_thermal_terms_by_ωB97M-V_kJ_per_mol": 22.5, "centre": "Si2", "centre's_charge": 1.65, "centre's_neighbours": [{"atoms": "Si2–O5", "group": "OH(Si), which leaves", "length_ang": 2.005, "bond_order": 0.34, "charge": -0.86, "hydrogen_bonds_accepted": 0}, {"atoms": "Si2–C1", "group": "CH₃", "length_ang": 1.861, "bond_order": 0.84, "charge": -0.9, "angle_from_the_leaving_atom": 88}, {"atoms": "Si2–C3", "group": "CH₃", "length_ang": 1.856, "bond_order": 0.86, "charge": -0.9, "angle_from_the_leaving_atom": 90}, {"atoms": "Si2–O4", "group": "OH", "length_ang": 1.662, "bond_order": 0.75, "charge": -0.88, "hydrogen_bonds_accepted": 1, "angle_from_the_leaving_atom": 90}, {"atoms": "Si2–O17", "group": "OH₂", "length_ang": 1.999, "bond_order": 0.36, "charge": -0.7, "hydrogen_bonds_accepted": 0, "angle_from_the_leaving_atom": 178}]}, {"point": "saddle 2", "what": "Between the two ends of its descents, Si2–O5 breaks and H36 moves from O17 to O10.", "unstable_mode_per_cm": "81i", "that_mode_mostly_changes": ["Si2–O5"], "free_energy_at_25_C_kJ_per_mol": {"ωB97M-V": 100.1, "PBE0-D3(BJ)": 103.4, "r²SCAN-D4": 98.9, "LC-ωPBE-D3(BJ)": 104.6, "ωB97M-V in C-PCM": 103.1}, "energy_without_thermal_terms_by_ωB97M-V_kJ_per_mol": 28.9, "note": "By ωB97M-V, with the thermal terms, it lies under a neighbouring minimum, and so is no barrier from that side.", "centre": "Si2", "centre's_charge": 1.67, "centre's_neighbours": [{"atoms": "Si2–O5", "group": "OH(Si), which leaves", "length_ang": 2.366, "bond_order": 0.17, "charge": -0.89, "hydrogen_bonds_accepted": 0}, {"atoms": "Si2–C1", "group": "CH₃", "length_ang": 1.856, "bond_order": 0.85, "charge": -0.9, "angle_from_the_leaving_atom": 83}, {"atoms": "Si2–C3", "group": "CH₃", "length_ang": 1.846, "bond_order": 0.87, "charge": -0.9, "angle_from_the_leaving_atom": 85}, {"atoms": "Si2–O4", "group": "OH", "length_ang": 1.653, "bond_order": 0.77, "charge": -0.89, "hydrogen_bonds_accepted": 1, "angle_from_the_leaving_atom": 82}, {"atoms": "Si2–O17", "group": "OH₂", "length_ang": 1.865, "bond_order": 0.46, "charge": -0.69, "hydrogen_bonds_accepted": 0, "angle_from_the_leaving_atom": 175}], "other_changing_bonds": [{"atoms": "O10–H36", "length_ang": 1.509, "bond_order": 0.2}, {"atoms": "O17–H36", "length_ang": 1.04, "bond_order": 0.63}]}, {"point": "the products' complex", "molecules": "SiC₂H₈O₂ + SiH₄O₄ + H₃PO₄ + 3 H₂O", "free_energy_at_25_C_kJ_per_mol": {"ωB97M-V": 25.1, "PBE0-D3(BJ)": 15.6, "r²SCAN-D4": 14.6, "LC-ωPBE-D3(BJ)": 26.2, "ωB97M-V in C-PCM": 19.4}, "energy_without_thermal_terms_by_ωB97M-V_kJ_per_mol": -52.7, "centre": "Si2", "centre's_charge": 1.72, "centre's_neighbours": [{"atoms": "Si2–O5", "group": "OH(Si), which leaves", "length_ang": 5.133, "bond_order": 0, "charge": -0.93, "hydrogen_bonds_accepted": 0}, {"atoms": "Si2–C1", "group": "CH₃", "length_ang": 1.851, "bond_order": 0.83, "charge": -0.92}, {"atoms": "Si2–C3", "group": "CH₃", "length_ang": 1.85, "bond_order": 0.83, "charge": -0.93}, {"atoms": "Si2–O4", "group": "OH", "length_ang": 1.665, "bond_order": 0.74, "charge": -0.89, "hydrogen_bonds_accepted": 1}, {"atoms": "Si2–O17", "group": "OH", "length_ang": 1.677, "bond_order": 0.7, "charge": -0.86, "hydrogen_bonds_accepted": 1}]}], "barrier": {"at_25_C_kJ_per_mol": {"ωB97M-V": 100.3, "PBE0-D3(BJ)": 103.4, "r²SCAN-D4": 98.9, "LC-ωPBE-D3(BJ)": 104.6, "ωB97M-V in C-PCM": 103.1}, "range_over_the_methods_kJ_per_mol": 5.7, "that_range_as_percent_of_ωB97M-V's_barrier": 6, "by_ωB97M-V_it_runs": "from the separate reactants to intermediate 1", "its_parts_by_ωB97M-V_kJ_per_mol": {"energy_in_a_vacuum": -13.3, "the_continuum": 35.8, "zero_point_energy": 16.0, "thermal_enthalpy": -3.9, "minus_T_times_entropy": 65.7}, "the_same_rise_by_the_structures'_B3LYP-D4_kJ_per_mol": 93.9}, "rates": [{"celsius": 25, "barrier_by_ωB97M-V_kJ_per_mol": 100.3, "log10_of_the_rate_per_second_with_1_mol_per_L_of_etchant": {"ωB97M-V": -4.8, "PBE0-D3(BJ)": -5.3, "r²SCAN-D4": -4.5, "LC-ωPBE-D3(BJ)": -5.5, "ωB97M-V in C-PCM": -5.3}, "log10_of_the_dilute_rate_constant_from_the_separate_reactants_by_ωB97M-V_L_per_mol_s": -4.8}, {"celsius": 80, "barrier_by_ωB97M-V_kJ_per_mol": 112.7, "log10_of_the_rate_per_second_with_1_mol_per_L_of_etchant": {"ωB97M-V": -3.8, "PBE0-D3(BJ)": -4.2, "r²SCAN-D4": -3.5, "LC-ωPBE-D3(BJ)": -4.4, "ωB97M-V in C-PCM": -4.1}}, {"celsius": 160, "barrier_by_ωB97M-V_kJ_per_mol": 130.8, "log10_of_the_rate_per_second_with_1_mol_per_L_of_etchant": {"ωB97M-V": -2.8, "PBE0-D3(BJ)": -3.0, "r²SCAN-D4": -2.5, "LC-ωPBE-D3(BJ)": -3.2, "ωB97M-V in C-PCM": -3.0}}], "another_path": {"mechanism": "direct: no adduct of the new group was found to lie on the path", "points": ["the reactants' complex", {"point": "saddle 3", "what": "Between the two ends of its descents, Si2–O17 forms, Si2–O5 breaks, H32 moves from O11 to O5 and H36 moves from O17 to O10.", "unstable_mode_per_cm": "92i", "that_mode_mostly_changes": ["Si2–O5"], "free_energy_at_25_C_kJ_per_mol": {"ωB97M-V": 105.7, "PBE0-D3(BJ)": 105.2, "r²SCAN-D4": 101.5, "LC-ωPBE-D3(BJ)": 109.0, "ωB97M-V in C-PCM": 110.9}, "energy_without_thermal_terms_by_ωB97M-V_kJ_per_mol": 26.9, "centre": "Si2", "centre's_charge": 1.66, "centre's_neighbours": [{"atoms": "Si2–O5", "group": "OH(Si), which leaves", "length_ang": 2.274, "bond_order": 0.21, "charge": -0.89, "hydrogen_bonds_accepted": 0}, {"atoms": "Si2–C1", "group": "CH₃", "length_ang": 1.857, "bond_order": 0.85, "charge": -0.91, "angle_from_the_leaving_atom": 85}, {"atoms": "Si2–C3", "group": "CH₃", "length_ang": 1.848, "bond_order": 0.87, "charge": -0.9, "angle_from_the_leaving_atom": 87}, {"atoms": "Si2–O4", "group": "OH", "length_ang": 1.653, "bond_order": 0.77, "charge": -0.87, "hydrogen_bonds_accepted": 1, "angle_from_the_leaving_atom": 85}, {"atoms": "Si2–O17", "group": "OH₂", "length_ang": 1.897, "bond_order": 0.43, "charge": -0.69, "hydrogen_bonds_accepted": 0, "angle_from_the_leaving_atom": 176}], "other_changing_bonds": [{"atoms": "O5–H32", "length_ang": 1.021, "bond_order": 0.65}, {"atoms": "O10–H36", "length_ang": 1.541, "bond_order": 0.19}, {"atoms": "O11–H32", "length_ang": 1.535, "bond_order": 0.18}, {"atoms": "O17–H36", "length_ang": 1.031, "bond_order": 0.64}]}, "the products' complex"], "barrier_at_25_C_kJ_per_mol": {"ωB97M-V": 105.7, "PBE0-D3(BJ)": 105.2, "r²SCAN-D4": 101.5, "LC-ωPBE-D3(BJ)": 109.0, "ωB97M-V in C-PCM": 110.9}}, "net_reaction": {"about": "That bond's reaction with the neutral reagent, between separate molecules in the continuum with no explicit water, each at 1 mol/L but for water, which is pure. Against eight measured equilibria, ωB97M-V's net reactions are 28 kJ/mol (109%) too favourable for the four in which HF replaces a borate's OH, and 6 (47%) off on average for the rest.", "smiles": "C[Si](C)(O)O[Si](O)(O)O + O >> C[Si](C)(O)O + O[Si](O)(O)O", "free_energy_at_25_C_kJ_per_mol": {"ωB97M-V": 3.6, "PBE0-D3(BJ)": 4.1, "r²SCAN-D4": 2.8, "LC-ωPBE-D3(BJ)": 6.0, "CCSD(T)": 4.8, "ωB97M-V in C-PCM": 3.8}, "energy_without_thermal_terms_by_ωB97M-V_kJ_per_mol": 22.8}, "starts_in_the_search": 9569, "series": ["Si–OSi(OH)₃, with OH or CH₃ on the centre, in which what changes is the number of CH₃ groups on the centre", "Si(CH₃)₂(OH)–OSi(OH)₃ with each etchant"], "structures_ang": {"the separate cluster": ["C -1.664 -0.910 -0.909", "Si -0.619 0.606 -0.690", "C -1.565 2.160 -0.373", "O 0.305 0.890 -2.043", "O 0.395 0.354 0.603", "Si 1.507 -0.629 1.241", "O 2.717 0.199 1.962", "O 0.925 -1.511 2.490", "O 2.026 -1.560 -0.007", "H -2.238 -1.118 0.008", "H -1.037 -1.790 -1.127", "H -2.376 -0.781 -1.740", "H -0.884 3.019 -0.255", "H -2.253 2.375 -1.207", "H -2.163 2.066 0.548", "H 0.799 0.147 -2.421", "H 3.251 0.804 1.426", "H 0.165 -2.091 2.334", "H 2.707 -2.229 0.160"], "the reactants' complex": ["C -0.843 -2.789 -2.236", "Si -1.086 -2.358 -0.453", "C -1.897 -3.679 0.555", "O -2.031 -0.996 -0.287", "O 0.399 -2.030 0.212", "Si 1.501 -0.973 0.733", "O 0.925 -0.078 1.977", "O 2.867 -1.727 1.227", "O 1.944 -0.046 -0.543", "O -1.169 2.655 0.996", "O -1.113 2.114 -3.682", "P -0.317 1.807 -2.476", "O 0.601 0.548 -2.728", "O -1.184 1.450 -1.215", "O 0.601 3.023 -2.074", "O -1.746 0.211 2.147", "O 1.395 2.636 2.064", "O 2.511 2.545 -0.344", "H -0.183 -3.666 -2.333", "H -1.807 -3.028 -2.714", "H -0.384 -1.950 -2.781", "H -1.286 -4.596 0.551", "H -2.890 -3.926 0.147", "H -2.022 -3.352 1.599", "H -1.755 -0.175 -0.755", "H -0.061 -0.003 2.102", "H 2.836 -2.263 2.034", "H 2.225 2.740 0.588", "H -1.112 2.012 -0.338", "H -0.264 2.808 1.355", "H 2.297 0.875 -0.408", "H 1.099 0.225 -1.918", "H -1.506 1.903 1.534", "H -2.033 -0.292 1.346", "H -2.271 -0.121 2.891", "H 1.344 1.661 2.204", "H 1.700 3.024 2.898", "H 1.335 2.855 -1.401", "H 3.380 2.954 -0.475"], "saddle 1": ["C -1.074 1.564 -2.439", "Si 0.059 1.028 -1.074", "C 0.848 2.169 0.166", "O 0.568 -0.549 -1.166", "O -1.343 0.603 0.131", "Si -2.968 0.199 0.042", "O -3.173 -1.036 -0.987", "O -3.383 -0.125 1.586", "O -3.886 1.392 -0.569", "O 3.988 0.951 -1.043", "O -0.689 -0.053 2.398", "P 0.096 -1.303 2.764", "O -0.182 -1.496 4.327", "O 1.567 -1.281 2.483", "O -0.607 -2.583 2.139", "O -1.001 -2.575 -0.472", "O 1.739 1.526 -2.368", "O 2.800 -1.210 0.139", "H -1.775 0.752 -2.691", "H -0.533 1.844 -3.352", "H -1.670 2.428 -2.109", "H 1.307 1.573 0.970", "H 1.620 2.817 -0.268", "H 0.073 2.801 0.627", "H 0.389 -2.155 4.756", "H -2.498 -1.756 -0.900", "H -2.638 -0.227 2.214", "H 2.369 -1.263 1.039", "H 4.212 1.641 -0.400", "H -0.778 -3.399 -0.930", "H -4.030 2.192 -0.042", "H -0.959 0.341 1.108", "H 3.654 0.192 -0.507", "H -0.368 -1.879 -0.807", "H 1.448 -0.795 -0.771", "H 2.615 1.347 -1.919", "H 1.752 1.000 -3.184", "H -0.729 -2.589 1.140", "H 3.180 -2.085 -0.033"], "intermediate 1": ["C 0.839 2.166 0.396", "Si 0.152 1.148 -1.003", "C -1.089 1.731 -2.253", "O 0.614 -0.441 -1.154", "O -1.328 0.589 0.229", "Si -2.947 0.183 0.129", "O -3.895 1.461 -0.206", "O -3.154 -0.933 -1.035", "O -3.339 -0.320 1.629", "O 3.945 1.058 -1.075", "O -0.709 -0.381 2.463", "P 0.216 -1.562 2.687", "O 0.092 -2.051 4.209", "O 1.675 -1.326 2.448", "O -0.329 -2.829 1.894", "O -0.974 -2.499 -0.654", "O 1.672 1.734 -2.162", "O 2.868 -1.163 0.091", "H 0.073 2.882 0.734", "H 1.745 2.724 0.126", "H 1.072 1.512 1.251", "H -1.740 0.898 -2.560", "H -1.728 2.512 -1.812", "H -0.618 2.144 -3.156", "H -0.821 -2.202 4.508", "H -4.008 1.743 -1.127", "H -2.471 -1.649 -1.027", "H 3.247 -2.028 -0.125", "H 4.260 1.707 -0.427", "H -0.753 -3.271 -1.196", "H -2.565 -0.500 2.208", "H -0.941 0.237 1.125", "H 3.669 0.268 -0.548", "H -0.344 -1.772 -0.923", "H 1.493 -0.717 -0.776", "H 2.585 1.518 -1.775", "H 1.662 1.366 -3.062", "H -0.580 -2.689 0.931", "H 2.455 -1.253 0.997"], "saddle 2": ["C -0.091 -1.066 1.215", "Si 0.467 -1.828 -0.382", "C 2.244 -2.156 -0.757", "O -0.473 -1.720 -1.738", "O 0.953 0.413 -0.965", "Si -0.213 1.310 -1.708", "O -0.414 0.777 -3.239", "O -1.647 1.162 -0.919", "O 0.249 2.870 -1.807", "O -2.562 -3.436 0.573", "O 2.603 1.686 0.603", "P 2.042 2.883 1.314", "O 3.161 4.031 1.419", "O 1.672 2.504 2.831", "O 0.818 3.547 0.752", "O -1.634 2.539 1.376", "O -0.068 -3.550 0.095", "O -3.056 -1.201 -0.978", "H 0.643 -0.323 1.558", "H -1.050 -0.548 1.078", "H -0.214 -1.828 1.999", "H 2.504 -3.214 -0.599", "H 2.465 -1.891 -1.802", "H 2.886 -1.540 -0.109", "H -1.449 -1.708 -1.605", "H -0.465 -0.193 -3.297", "H -1.727 1.646 -0.048", "H 0.481 3.277 -0.933", "H -2.753 -3.290 1.513", "H -2.859 -2.616 0.109", "H 1.606 0.880 -0.358", "H 4.054 3.703 1.619", "H 2.325 1.934 3.270", "H -0.756 2.979 1.249", "H -2.280 3.261 1.395", "H -1.081 -3.589 0.328", "H 0.115 -4.262 -0.544", "H -3.797 -1.161 -1.601", "H -2.700 -0.282 -0.909"], "the products' complex": ["C 1.854 -0.864 2.580", "Si 1.266 -1.767 1.075", "C 1.655 -3.575 1.042", "O 1.920 -1.130 -0.317", "O 0.493 0.656 -3.383", "Si -0.134 1.449 -2.113", "O -0.399 2.987 -2.555", "O 0.926 1.349 -0.854", "O -1.580 0.795 -1.639", "O -0.538 4.566 -0.374", "O -2.347 2.622 2.826", "P -1.659 1.726 1.728", "O -2.701 1.644 0.556", "O -0.366 2.345 1.318", "O -1.527 0.317 2.383", "O -1.493 -1.876 -1.410", "O -0.392 -1.518 1.033", "O 0.891 -1.956 -2.709", "H 2.940 -0.994 2.708", "H 1.353 -1.243 3.485", "H 1.642 0.214 2.495", "H 2.744 -3.740 1.035", "H 1.230 -4.049 0.142", "H 1.235 -4.079 1.927", "H 1.677 -0.190 -0.509", "H -0.445 3.654 -1.817", "H 0.577 1.684 0.010", "H 1.418 -1.818 -1.884", "H -0.455 3.879 0.326", "H 0.231 5.143 -0.255", "H -1.631 -0.198 -1.571", "H -2.319 1.317 -0.325", "H -3.191 2.297 3.188", "H -0.733 -2.117 -1.994", "H -2.231 -2.458 -1.644", "H -0.870 -1.724 0.188", "H 1.362 -2.618 -3.238", "H 0.676 -0.311 -3.271", "H -1.079 -0.418 1.818"], "saddle 3": ["C 0.908 2.320 0.320", "Si 0.249 1.260 -1.055", "C -1.111 1.790 -2.188", "O 0.593 -0.356 -1.088", "O -1.382 0.679 0.419", "Si -2.956 0.200 0.357", "O -3.994 1.456 0.284", "O -3.184 -0.733 -0.964", "O -3.329 -0.552 1.761", "O 3.873 1.086 -1.014", "O -0.032 -0.059 2.459", "P 0.169 -1.539 2.639", "O -0.075 -1.818 4.200", "O 1.472 -2.130 2.185", "O -1.063 -2.332 1.979", "O -1.037 -2.415 -0.660", "O 1.690 1.739 -2.191", "O 2.828 -1.241 0.074", "H 1.683 1.774 0.880", "H 0.121 2.617 1.025", "H 1.370 3.227 -0.099", "H -0.716 2.251 -3.105", "H -1.733 0.929 -2.471", "H -1.758 2.525 -1.684", "H 0.125 -2.728 4.477", "H -4.031 1.990 -0.523", "H -2.524 -1.458 -1.057", "H 3.193 -2.036 -0.344", "H 4.614 0.860 -1.598", "H -0.773 -3.205 -1.153", "H -2.707 -1.255 2.037", "H -0.863 0.418 1.259", "H 3.636 0.249 -0.548", "H -0.386 -1.697 -0.893", "H 1.463 -0.673 -0.718", "H 2.614 1.505 -1.796", "H 1.668 1.381 -3.095", "H -0.988 -2.470 0.985", "H 2.372 -1.559 0.905"]}, "run_times": ["search by a learned potential (OrbMol-v2) plus a model of solvation (39 atoms): 1,036 s on 32 vCPUs (AMD EPYC).", "convergence of saddles, with the descents to their ends, by B3LYP-D4 in C-PCM water, in PySCF, 3 runs (39 atoms): 1,846 to 2,692 s each on 16 vCPUs (AMD EPYC, Intel Xeon).", "relaxation of the lowest candidates by B3LYP-D4 in C-PCM water, in PySCF, 3 runs (39 atoms): 796 to 1,407 s each on 16 vCPUs (AMD EPYC).", "vibrations by B3LYP-D4 in C-PCM water, in PySCF, 12 runs (39 atoms): 955 to 1,398 s each on 32 vCPUs (AMD EPYC, Intel Xeon).", "def2-TZVPD single points in PySCF, in four functionals in SMD water, and in ωB97M-V also in C-PCM and a vacuum, 7 runs (39 atoms): 841 to 1,181 s each on 16 vCPUs (AMD EPYC, Intel Xeon).", "search by a learned potential (OrbMol-v2) plus a model of solvation, 3 runs (13 to 20 atoms): 90 to 636 s each on 16 vCPUs (AMD EPYC, Intel Xeon).", "relaxation of the lowest candidates by B3LYP-D4 in C-PCM water, in PySCF, 2 runs (19 to 20 atoms): 182 to 268 s each on 8 vCPUs (AMD EPYC).", "vibrations by B3LYP-D4 in C-PCM water, in PySCF, 2 runs (19 to 20 atoms): 309 to 343 s each on 16 vCPUs (AMD EPYC, Intel Xeon).", "search by a learned potential (OrbMol-v2) plus a model of solvation, 2 runs (3 to 9 atoms): 10 to 208 s each on 4 vCPUs (AMD EPYC).", "relaxation of the lowest candidates by B3LYP-D4 in C-PCM water, in PySCF, 3 runs (3 to 13 atoms): 17 to 119 s each on 4 vCPUs (AMD EPYC).", "vibrations by B3LYP-D4 in C-PCM water, in PySCF, 3 runs (3 to 13 atoms): 7 to 189 s each on 4 vCPUs (AMD EPYC).", "def2-TZVPD single points in PySCF, in four functionals in SMD water, and in ωB97M-V also in C-PCM and a vacuum, 5 runs (3 to 20 atoms): 18 to 673 s each on 4 vCPUs (AMD EPYC, Intel Xeon)."]}